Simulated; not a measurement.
{"series": "Ir adatoms on Cu(100), under strain", "what_changes": "the biaxial strain", "about": "These values are gathered from the members' own records, and the series may have further members that aren't given here. A pair of members is compared in the methods that have both. The methods disagree on it if two put it in opposite orders, each by more than any stated margin, and it's otherwise too close to tell if one is within that margin. Signs are counted likewise. A percentage is null where the mean size is within the margin. Agreement between methods doesn't show that they're right.", "quantities": [{"quantity": "barrier for hopping, in the easiest direction, in eV", "methods_and_checks": [{"for": ["3% of biaxial compression", "1.5% of biaxial compression", "1.5% of biaxial tension", "3% of biaxial tension"], "about": "Plane-wave PAW in the DFT code. Sites and paths were searched on a learned potential that was corrected to each member's first method, and were converged in every semilocal one, while any hybrid's values are single points. A barrier for hopping is the highest saddle on the lowest route that was found from the adatom's lowest site to a copy of it, less that site's energy. On flat faces, mostly of metals, r²SCAN+rVV10's barriers have a median error of 26% against 87 measurements, which misses our mark of 20%. No strained, capped, alloyed or partly covered metal was among them."}, {"for": ["no strain"], "about": "Plane-wave PAW in the DFT code. Sites and paths were searched on a learned potential that was corrected to each member's first method, and were converged in every semilocal one, while any hybrid's values are single points. A barrier for hopping is the highest saddle on the lowest route that was found from the adatom's lowest site to a copy of it, less that site's energy. On flat faces, mostly of metals, r²SCAN+rVV10's barriers have a median error of 26% against 87 measurements, which misses our mark of 20%."}], "members": [{"member": "3% of biaxial compression", "r²SCAN+rVV10": 1.009, "PBEsol": 1.069, "RPBE": 1.004}, {"member": "1.5% of biaxial compression", "r²SCAN+rVV10": 1.069, "PBEsol": 1.139, "RPBE": 1.059}, {"member": "no strain", "r²SCAN+rVV10": 1.122, "PBEsol": 1.195, "RPBE": 1.103}, {"member": "1.5% of biaxial tension", "r²SCAN+rVV10": 1.166, "PBEsol": 1.24, "RPBE": 1.133}, {"member": "3% of biaxial tension", "r²SCAN+rVV10": 1.202, "PBEsol": 1.266, "RPBE": 1.152}], "agreement": {"margin": 0.02, "all methods": {"on_each_member's_sign": {"agree": 5, "disagree": 0}, "on_each_pair's_order": {"agree": 9, "disagree": 0, "too_close_to_tell": 1}}, "PBEsol against r²SCAN+rVV10": {"on_each_member's_sign": {"agree": 5, "disagree": 0}, "on_each_pair's_order": {"agree": 10, "disagree": 0}, "mean_difference": 0.0682, "mean_absolute_difference_as_percent_of_the_mean_size": 6.1, "mean_absolute_difference_in_changes_between_members_as_percent_of_their_mean_size": 7.7}, "RPBE against r²SCAN+rVV10": {"on_each_member's_sign": {"agree": 5, "disagree": 0}, "on_each_pair's_order": {"agree": 9, "disagree": 0, "too_close_to_tell": 1}, "mean_difference": -0.0234, "mean_absolute_difference_as_percent_of_the_mean_size": 2.1, "mean_absolute_difference_in_changes_between_members_as_percent_of_their_mean_size": 23.4}}}, {"quantity": "adsorption energy, in eV", "methods_and_checks": ["Plane-wave PAW in the DFT code. Sites and paths were searched on a learned potential that was corrected to each member's first method, and were converged in every semilocal one, while any hybrid's values are single points. An adsorption energy is from the clean slab and the free atom, and is negative where the atom binds. Against 26 measured adsorption energies of metal atoms, nearly all on metals, r²SCAN+rVV10's median error is 26% (0.53 eV; always guessing the measured median gives 15%), and it binds too strongly in 21. That misses our mark of 10%."], "members": [{"member": "3% of biaxial compression", "r²SCAN+rVV10": -4.952, "PBEsol": -5.66, "RPBE": -4.282}, {"member": "1.5% of biaxial compression", "r²SCAN+rVV10": -4.992, "PBEsol": -5.705, "RPBE": -4.278}, {"member": "no strain", "r²SCAN+rVV10": -5.024, "PBEsol": -5.741, "RPBE": -4.302}, {"member": "1.5% of biaxial tension", "r²SCAN+rVV10": -5.089, "PBEsol": -5.808, "RPBE": -4.35}, {"member": "3% of biaxial tension", "r²SCAN+rVV10": -5.148, "PBEsol": -5.873, "RPBE": -4.406}], "agreement": {"margin": 0.02, "all methods": {"on_each_member's_sign": {"agree": 5, "disagree": 0}, "on_each_pair's_order": {"agree": 8, "disagree": 0, "too_close_to_tell": 2}}, "PBEsol against r²SCAN+rVV10": {"on_each_member's_sign": {"agree": 5, "disagree": 0}, "on_each_pair's_order": {"agree": 10, "disagree": 0}, "mean_difference": -0.716, "mean_absolute_difference_as_percent_of_the_mean_size": 14.2, "mean_absolute_difference_in_changes_between_members_as_percent_of_their_mean_size": 8.2}, "RPBE against r²SCAN+rVV10": {"on_each_member's_sign": {"agree": 5, "disagree": 0}, "on_each_pair's_order": {"agree": 8, "disagree": 0, "too_close_to_tell": 2}, "mean_difference": 0.717, "mean_absolute_difference_as_percent_of_the_mean_size": 14.2, "mean_absolute_difference_in_changes_between_members_as_percent_of_their_mean_size": 34.6}}}, {"quantity": "barrier for exchange with a surface atom, in eV", "methods_and_checks": [{"for": ["1.5% of biaxial compression", "1.5% of biaxial tension", "3% of biaxial tension"], "about": "Plane-wave PAW in the DFT code. Sites and paths were searched on a learned potential that was corrected to each member's first method, and were converged in every semilocal one, while any hybrid's values are single points. In an exchange the adatom takes a surface atom's place, and that atom becomes the adatom. On flat faces, mostly of metals, r²SCAN+rVV10's barriers have a median error of 26% against 87 measurements, which misses our mark of 20%. No strained, capped, alloyed or partly covered metal was among them."}, {"for": ["no strain"], "about": "Plane-wave PAW in the DFT code. Sites and paths were searched on a learned potential that was corrected to each member's first method, and were converged in every semilocal one, while any hybrid's values are single points. In an exchange the adatom takes a surface atom's place, and that atom becomes the adatom. On flat faces, mostly of metals, r²SCAN+rVV10's barriers have a median error of 26% against 87 measurements, which misses our mark of 20%."}], "members": [{"member": "1.5% of biaxial compression", "r²SCAN+rVV10": 0.883, "PBEsol": 0.866, "RPBE": 0.758}, {"member": "no strain", "r²SCAN+rVV10": 0.699, "PBEsol": 0.677, "RPBE": 0.593}, {"member": "1.5% of biaxial tension", "r²SCAN+rVV10": 0.525, "PBEsol": 0.499, "RPBE": 0.443}, {"member": "3% of biaxial tension", "r²SCAN+rVV10": 0.388, "PBEsol": 0.365, "RPBE": 0.332}], "agreement": {"margin": 0.02, "all methods": {"on_each_member's_sign": {"agree": 4, "disagree": 0}, "on_each_pair's_order": {"agree": 6, "disagree": 0}}, "PBEsol against r²SCAN+rVV10": {"on_each_member's_sign": {"agree": 4, "disagree": 0}, "on_each_pair's_order": {"agree": 6, "disagree": 0}, "mean_difference": -0.022, "mean_absolute_difference_as_percent_of_the_mean_size": 3.5, "mean_absolute_difference_in_changes_between_members_as_percent_of_their_mean_size": 1.7}, "RPBE against r²SCAN+rVV10": {"on_each_member's_sign": {"agree": 4, "disagree": 0}, "on_each_pair's_order": {"agree": 6, "disagree": 0}, "mean_difference": -0.0922, "mean_absolute_difference_as_percent_of_the_mean_size": 14.8, "mean_absolute_difference_in_changes_between_members_as_percent_of_their_mean_size": 13.9}}}]}